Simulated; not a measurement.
{"material": "amorphous SiO₂/largely crystalline HfO₂ with an oxide layer of U, at 3.6×10¹⁴ cations/cm²", "family": "thinner and thicker dipole layers between amorphous silica and largely crystalline hafnia", "design": {"dopant": "U", "codopant": null, "share": 50, "cations": 4}, "added_cations_1e14_per_cm2": {"U": 3.63}, "method": "Learned potentials made this structure. NEP89 quenched the two films, and PET-MAD relaxed them, and then, with every mass set to 25 u, melted the middle of the stack at 5000 K, held it at 3200 K for 4.5 ps, cooled it to 1400 K in 9 ps and then to 100 K, and relaxed it. r²SCAN at 500 eV (PAW, Γ point, dipole correction) then relaxed it for up to 12 steps, towards 0.12 eV/Å. Atoms tagged 0 stayed where the potentials put them, and those tagged 2 moved as one body. The undoped stacks' and crystalline oxides' values were calculated beforehand in the DFT code, with the same PAW files. A threshold shift is the vacuum step of a blank, which is the same stack with a layer of HfO₂, less this stack's. The blank's layer has as many cations as this one. What HSE06 adds to the blank is taken from a blank with eight. No cell was tested for whether bonds still join the silica to the hafnia.", "check_against_measurements": "At this dose the method failed its check. With La, Al and Y, mean shifts from the blank were 0.165 V off, where predicting no shift gives 0.166, though the three came out in the measured order. From the stack with no layer, which wasn't the check's zero, they were 0.05 V off. The measured values were interpolated or scaled from other doses, and the other elements and quantities are unchecked at this one. No measured shift was compared for U.", "limits": "There is no silicon channel, gate metal or fixed charge, and the layer was put at the interface by hand. The potentials have no explicit long-range electrostatics. PET-MAD's energies favour large dipoles more than r²SCAN's do, so it probably exaggerates differences between layers. The slab's free faces can set its gap. The melt's height is fixed by an assumed volume for each oxide, which the added thickness mostly repeats.", "note": "This is one small glass. Its step scatters from glass to glass by 0.6 to 1.2 V, depending on the layer, so only the mean of many is a prediction. A state's shares are as the DFT code divides it among the atoms, and another division would give other shares.", "zero_of_the_shifts": "The blank only adds HfO₂ to HfO₂, which should shift nothing, yet its vacuum step lies 0.21 ± 0.05 V from that of the stack with no layer, for an unknown cause. So the zero of these shifts is unsure by about that much, and those from the blank were mostly more negative than the measured ones.", "threshold_shift_of_all_cells_V": {"mean": -0.295, "standard_error": 0.068, "cells": 122, "mean_from_the_stack_with_no_layer": -0.094}, "r2SCAN": {"vacuum_step_hafnia_less_silica_eV": -1.056, "slab_gap_eV": 0.883, "highest_filled_state_shares": {"O": 0.94, "Si": 0.01, "Hf": 0.04, "U": 0.01}, "lowest_empty_state_shares": {"O": 0.1, "Si": 0.0, "Hf": 0.0, "U": 0.9}, "threshold_shift_V": -0.731, "largest_force_left_eV_per_angstrom": 0.116, "dopants": {"U": {"effective_coordination_number": 4.37, "oxygen_bond_angstrom": 2.002, "share_of_its_oxygens_on_Si": 0.25, "share_of_its_oxygens_on_Hf": 0.8}}, "Si_O_Si_bridges": 41, "oxygens_on_one_Si": 15, "O_O_bonds": 0}, "structure_from_the_learned_potentials": {"cell_angstrom": [10.5, 10.5, 29.0], "elements": "O O O O O Si Si O Si Si Si Si O O O O O O Si O O O Si O Si Si O Si Si O O O O O O Si O O O O Si O O O O Si Si Si O O O Si Si Si O O O O O O O Si O O O Si O O Si Si O O Hf O O O Hf Hf O O O O Hf O O Hf O O Hf O Hf O O O Hf O O O O O Hf Hf O O O O O O O Hf O O O O O O O Hf Hf Hf Hf O O O O O Hf O O Hf Hf O O Hf Hf O O Hf Hf O Hf Hf O O O O O O O O O O O U O U U U O O", "tags": "0001110111010010110000111011001110100011000101001010110000100111100011111221121121211121112222111222211222222112111211222111222222121121121112211111111111111111", "positions_angstrom": [[0.65, 7.372, 8.83], [7.923, 1.244, 9.059], [8.606, 9.774, 6.046], [1.087, 0.688, 15.201], [2.71, 9.859, 11.071], [7.539, 7.078, 10.212], [7.054, 9.508, 6.489], [6.677, 8.386, 10.597], [8.166, 2.818, 9.426], [6.202, 4.534, 11.186], [3.577, 5.791, 7.421], [1.968, 7.111, 14.21], [9.646, 9.429, 8.354], [1.666, 3.479, 5.494], [9.074, 7.535, 10.346], [0.365, 2.667, 7.592], [0.382, 3.747, 12.32], [5.866, 3.916, 12.617], [6.63, 6.561, 7.224], [2.725, 1.775, 7.116], [2.504, 6.864, 6.822], [7.392, 6.573, 8.669], [0.073, 0.859, 18.831], [1.012, 1.379, 11.403], [6.624, 2.22, 16.592], [6.426, 0.661, 8.796], [5.724, 0.3, 10.218], [10.281, 2.403, 11.68], [10.016, 9.482, 6.786], [9.395, 3.806, 5.721], [9.511, 2.844, 10.319], [7.188, 5.846, 11.199], [7.993, 2.755, 17.468], [0.58, 0.2, 6.603], [9.106, 9.855, 15.227], [1.262, 1.297, 7.605], [8.175, 3.65, 8.034], [7.003, 2.709, 5.795], [4.806, 9.157, 12.214], [4.805, 5.022, 10.516], [0.353, 3.848, 6.446], [1.536, 0.612, 9.034], [5.041, 6.431, 7.513], [9.052, 0.296, 18.461], [3.737, 4.37, 6.675], [3.388, 8.534, 11.695], [5.783, 1.675, 6.104], [3.136, 2.977, 6.11], [7.611, 1.652, 15.27], [4.432, 2.27, 5.377], [7.383, 5.658, 17.577], [7.929, 3.869, 6.448], [3.407, 5.806, 10.342], [1.376, 0.077, 10.543], [6.676, 9.743, 8.062], [6.801, 7.912, 6.319], [5.627, 1.62, 7.739], [6.175, 0.134, 5.662], [2.637, 7.835, 12.916], [0.434, 5.36, 7.062], [0.163, 8.031, 6.369], [10.139, 8.424, 9.542], [0.267, 9.405, 10.652], [6.913, 3.395, 10.273], [8.417, 4.717, 15.367], [0.928, 6.899, 7.275], [2.892, 5.455, 8.852], [7.207, 5.324, 6.337], [6.122, 9.693, 11.366], [1.67, 4.641, 12.653], [2.226, 5.336, 11.31], [10.398, 2.953, 15.287], [1.54, 8.196, 19.278], [1.55, 0.179, 21.61], [10.294, 8.284, 23.62], [5.526, 2.495, 18.012], [4.92, 3.51, 19.654], [3.297, 1.596, 22.093], [3.315, 7.489, 20.028], [10.118, 1.878, 20.034], [6.799, 0.226, 23.565], [1.903, 6.881, 17.896], [10.295, 6.844, 22.096], [3.002, 0.999, 16.933], [9.351, 1.651, 12.761], [7.79, 9.864, 19.626], [5.046, 7.959, 21.806], [8.362, 8.303, 18.342], [2.98, 5.507, 17.049], [6.826, 4.035, 19.954], [5.047, 9.432, 23.195], [8.558, 5.43, 21.611], [3.297, 0.226, 23.566], [8.544, 7.956, 21.809], [2.226, 9.722, 16.106], [3.488, 9.215, 17.994], [5.819, 0.713, 16.58], [6.793, 8.285, 23.623], [5.046, 2.71, 21.803], [6.798, 5.475, 23.565], [5.047, 4.182, 23.194], [1.768, 2.418, 16.183], [0.536, 9.005, 17.284], [10.3, 5.475, 23.57], [3.297, 5.477, 23.568], [3.298, 8.286, 23.621], [8.558, 0.179, 21.611], [1.549, 5.429, 21.611], [10.299, 0.224, 23.568], [8.275, 2.833, 19.491], [0.51, 1.883, 17.671], [8.547, 2.708, 21.808], [1.029, 8.228, 14.939], [3.698, 9.662, 14.881], [9.391, 4.49, 18.9], [1.546, 7.957, 21.81], [2.874, 3.763, 13.259], [4.642, 3.589, 14.148], [3.295, 6.847, 22.095], [6.794, 6.846, 22.096], [1.547, 9.432, 23.196], [6.008, 3.567, 15.789], [7.026, 1.281, 19.981], [1.058, 10.188, 19.263], [5.052, 0.183, 21.61], [10.299, 3.035, 23.618], [8.547, 9.43, 23.195], [6.795, 3.036, 23.619], [1.55, 2.707, 21.806], [1.549, 4.181, 23.195], [8.591, 6.443, 19.207], [3.299, 3.035, 23.62], [6.728, 7.086, 19.921], [4.483, 0.618, 18.273], [6.796, 1.598, 22.095], [8.159, 7.27, 15.382], [4.923, 6.702, 17.258], [8.55, 4.181, 23.195], [4.934, 7.791, 18.941], [5.88, 9.613, 18.965], [9.455, 1.25, 14.653], [10.298, 1.594, 22.094], [5.048, 5.432, 21.609], [3.767, 1.761, 19.786], [3.331, 3.694, 15.866], [10.328, 7.212, 19.946], [6.196, 8.715, 15.039], [9.805, 6.397, 17.27], [2.988, 6.56, 15.308], [1.177, 4.347, 17.039], [3.836, 4.79, 18.737], [5.397, 5.685, 14.451], [6.923, 10.309, 12.61], [5.654, 10.324, 14.437], [1.131, 5.818, 13.653], [9.544, 8.237, 16.289], [9.656, 4.308, 16.772], [6.493, 5.814, 15.928], [3.644, 7.41, 10.551], [4.894, 1.551, 13.98]]}, "structure_after_r2SCAN": {"cell_angstrom": [10.5, 10.5, 29.0], "elements": "O O O O O Si Si O Si Si Si Si O O O O O O Si O O O Si O Si Si O Si Si O O O O O O Si O O O O Si O O O O Si Si Si O O O Si Si Si O O O O O O O Si O O O Si O O Si Si O O Hf O O O Hf Hf O O O O Hf O O Hf O O Hf O Hf O O O Hf O O O O O Hf Hf O O O O O O O Hf O O O O O O O Hf Hf Hf Hf O O O O O Hf O O Hf Hf O O Hf Hf O O Hf Hf O Hf Hf O O O O O O O O O O O U O U U U O O", "tags": "0001110111010010110000111011001110100011000101001010110000100111100011111221121121211121112222111222211222222112111211222111222222121121121112211111111111111111", "positions_angstrom": [[0.65, 7.372, 8.83], [7.923, 1.244, 9.059], [8.606, 9.774, 6.046], [1.126, 0.838, 15.201], [2.722, 9.963, 11.093], [7.553, 7.091, 10.206], [7.054, 9.508, 6.489], [6.699, 8.397, 10.629], [8.127, 2.831, 9.423], [6.189, 4.574, 11.162], [3.577, 5.791, 7.421], [1.953, 7.215, 14.19], [9.646, 9.429, 8.354], [1.666, 3.479, 5.494], [9.085, 7.55, 10.349], [0.365, 2.667, 7.592], [0.387, 3.815, 12.305], [5.869, 3.975, 12.608], [6.63, 6.561, 7.224], [2.725, 1.775, 7.116], [2.504, 6.864, 6.822], [7.392, 6.573, 8.669], [0.101, 1.05, 18.803], [0.962, 1.425, 11.384], [6.667, 2.411, 16.569], [6.426, 0.661, 8.796], [5.723, 0.302, 10.217], [10.261, 2.478, 11.67], [10.016, 9.482, 6.786], [9.395, 3.806, 5.721], [9.458, 2.909, 10.333], [7.21, 5.851, 11.186], [8.038, 2.935, 17.453], [0.58, 0.2, 6.603], [9.104, 10.008, 15.259], [1.262, 1.297, 7.605], [8.175, 3.65, 8.034], [7.003, 2.709, 5.795], [4.805, 9.181, 12.215], [4.789, 5.114, 10.545], [0.353, 3.848, 6.446], [1.536, 0.612, 9.034], [5.041, 6.431, 7.513], [9.074, 0.481, 18.482], [3.737, 4.37, 6.675], [3.371, 8.608, 11.675], [5.783, 1.675, 6.104], [3.136, 2.977, 6.11], [7.668, 1.854, 15.262], [4.432, 2.27, 5.377], [7.395, 5.804, 17.548], [7.929, 3.869, 6.448], [3.386, 5.873, 10.332], [1.364, 0.119, 10.547], [6.676, 9.743, 8.062], [6.801, 7.912, 6.319], [5.627, 1.62, 7.739], [6.175, 0.134, 5.662], [2.59, 7.943, 12.894], [0.434, 5.36, 7.062], [0.163, 8.031, 6.369], [10.152, 8.434, 9.542], [0.294, 9.409, 10.653], [6.846, 3.41, 10.235], [8.492, 4.887, 15.354], [0.928, 6.899, 7.275], [2.892, 5.455, 8.852], [7.207, 5.324, 6.337], [6.124, 9.707, 11.37], [1.637, 4.754, 12.655], [2.206, 5.426, 11.31], [10.445, 3.123, 15.262], [1.561, 8.376, 19.252], [1.573, 0.4, 21.572], [10.317, 8.505, 23.582], [5.578, 2.696, 17.983], [4.978, 3.736, 19.633], [3.32, 1.816, 22.056], [3.342, 7.691, 19.985], [10.179, 2.083, 20.0], [6.822, 0.446, 23.527], [1.947, 7.086, 17.831], [10.318, 7.065, 22.059], [3.025, 1.161, 16.941], [9.341, 1.748, 12.778], [7.801, 10.033, 19.614], [5.069, 8.179, 21.768], [8.4, 8.47, 18.304], [3.011, 5.679, 17.019], [6.891, 4.241, 19.916], [5.07, 9.652, 23.157], [8.581, 5.651, 21.573], [3.32, 0.447, 23.528], [8.566, 8.177, 21.771], [2.262, 9.86, 16.148], [3.522, 9.39, 17.951], [5.855, 0.906, 16.55], [6.816, 8.505, 23.585], [5.069, 2.931, 21.765], [6.821, 5.696, 23.528], [5.07, 4.402, 23.156], [1.825, 2.563, 16.15], [0.527, 9.195, 17.27], [10.322, 5.696, 23.532], [3.32, 5.697, 23.53], [3.32, 8.507, 23.583], [8.581, 0.399, 21.573], [1.572, 5.649, 21.573], [10.322, 0.445, 23.53], [8.313, 2.994, 19.49], [0.491, 2.085, 17.623], [8.57, 2.928, 21.77], [1.056, 8.332, 14.978], [3.705, 9.771, 14.875], [9.437, 4.652, 18.866], [1.569, 8.178, 21.772], [2.852, 3.913, 13.309], [4.645, 3.724, 14.134], [3.318, 7.067, 22.057], [6.817, 7.066, 22.059], [1.57, 9.652, 23.158], [6.067, 3.774, 15.758], [7.035, 1.468, 19.938], [1.115, 10.392, 19.206], [5.074, 0.404, 21.572], [10.322, 3.255, 23.58], [8.57, 9.651, 23.158], [6.818, 3.256, 23.581], [1.573, 2.928, 21.768], [1.572, 4.401, 23.157], [8.598, 6.598, 19.198], [3.322, 3.256, 23.582], [6.745, 7.291, 19.873], [4.536, 0.826, 18.267], [6.819, 1.818, 22.057], [8.171, 7.435, 15.322], [4.984, 6.9, 17.156], [8.573, 4.401, 23.157], [4.947, 7.969, 18.88], [5.906, 9.787, 18.925], [9.494, 1.391, 14.664], [10.321, 1.815, 22.056], [5.071, 5.652, 21.571], [3.81, 2.002, 19.737], [3.398, 3.835, 15.89], [10.345, 7.392, 19.898], [6.174, 8.876, 15.054], [9.818, 6.54, 17.22], [3.014, 6.632, 15.233], [1.229, 4.502, 17.012], [3.959, 5.065, 18.7], [5.463, 5.859, 14.399], [6.895, 10.367, 12.622], [5.624, 10.469, 14.43], [1.082, 5.938, 13.64], [9.558, 8.376, 16.272], [9.706, 4.427, 16.766], [6.539, 6.0, 15.882], [3.598, 7.487, 10.52], [4.836, 1.695, 14.002]]}, "run_times": ["melt and quench of 2 cells with the learned potential PET-MAD, 64 runs (160 atoms): 1,976 to 4,891 s each on 4 vCPUs (AMD EPYC, Intel Xeon).", "r²SCAN relaxation, 128 runs (160 atoms): 357 to 4,882 s each on 16 vCPUs (AMD EPYC, Intel Xeon).", "HSE06 single point, 4 runs (160 atoms): 571 to 777 s each on 16 vCPUs (AMD EPYC)."]}